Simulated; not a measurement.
{"formula": "K2LiAlP2", "space_group": "Ibam", "property": "point defect", "of": {"defect": "Li vacancy"}, "method": {"name": "r²SCAN supercell at one k-point, searched from several starting structures in PBEsol, corrected for its size, and set against HSE06's band edges", "program": "VASP 6.6.1, with our DFT code for the band edges and the permittivity, and pydefect 0.10.1 for the correction", "known_error": "This sort of defect wasn't checked systematically, but donors' levels deeper than 0.1 eV were 0.4 eV from measured ones on average, and anion vacancies' 0.6 eV, and localised holes were up to 0.8 eV too deep; formation energies were 0.5 eV off for Schottky and Frenkel pairs, nearly all in halides, and a like calculation of neutral oxygen vacancies was 0.8 eV off."}, "notes": ["Charges from +1 to −1 were calculated, in a supercell of 60 atoms whose images lie 12.1 Å apart. There, at one mean-value k-point, away from Γ, VASP relaxed six defect structures with PBEsol, and then, with r²SCAN, the best at each charge that the defect held. A relaxation stops, often at its first step in the second functional, once it is predicted to gain under 4 meV more in the first or 8 meV in the second, and that gain is counted. One that runs out of steps may have up to 50 meV left. The size correction (after Kumagai and Oba) uses a static permittivity of 8.3 to 11.1 by axis.", "The remaining notes are on the crystal's structure and ground state.", "The gap in r²SCAN is typically 20 to 30% too narrow, by our tests."], "caution": "Some of these results are doubtful; see the notes after them.", "structure": {"cell": {"a": 6.145, "b": 14.741, "c": 6.092}, "sites": [["K", "8j", 0.2265, 0.1741, 0], ["Li", "4a", 0, 0, 0.25], ["Al", "4b", 0.5, 0, 0.25], ["P", "8j", 0.2207, 0.4114, 0]], "relaxed_in": "r²SCAN", "starting_structure": "a calculated one from the Materials Project"}, "values": {"host_band_gap_eV": 2.64, "stable_charges": [0, -1], "further_charges_may_be_stable": true, "transition_levels": [{"charges": "0/-1", "above_valence_band_eV": 0.32, "below_conduction_band_eV": 2.32}], "formation_energy_with_fermi_level_at_valence_band_top_eV": {"0": 1.3, "-1": 1.63}, "formation_energy_with_fermi_level_in_mid_gap_eV": 0.31, "growth_for_these_energies": {"favours_the_defect": "most", "chemical_potentials_from_elements_at_0_K_eV": {"Li": -1.25}, "in_equilibrium_with": ["solid K₃Al₂P₃ (structure by analogy)", "solid KP from the Materials Project"]}, "opposite_growth": {"chemical_potentials_from_elements_at_0_K_eV": {"Li": -0.34}, "in_equilibrium_with": ["elemental K", "solid Li₃P from the Materials Project", "solid LiAl from the Materials Project"], "adds_to_formation_energy_eV": 0.92}, "unpaired_electrons": {"0": 1, "-1": 0}}, "ground_state": {"method": "r²SCAN", "program": "our DFT code", "energy_above_hull_meV_per_atom": 0, "magnetic_order": "none"}, "notes_on_the_results": {"notes": ["Aligned by the mean electrostatic potential, HSE06's valence-band top lies 0.31 eV below r²SCAN's, and its conduction-band bottom 0.05 eV above r²SCAN's, whose gap is 2.28 eV with the supercell's settings. Unless it is said below, a deep level stays put while those edges move, so its depth changes by that edge's shift.", "At the level (0/−1) the hole is localised on a single P (one with 2 Al, 6 K and 1 Li neighbours), though it is at the point of spreading. Its energy is taken from the orbital that it empties, in the distorted cell with that orbital filled, since r²SCAN would spread it out, and moves with the valence-band top from r²SCAN to HSE06. In our tests holes that spread this far over their neighbours came out 0.2 to 0.3 eV too deep in a cell of the usual size. So this acceptor may really be shallow. It isn't known whether the defect can turn positive, since no starting structure put a second hole into the first one's distortion.", "At a charge of −1, its 4 nearest P (at first 2.64 Å away) move about 0.1 Å outwards, its 2 nearest Li (at first 3.05 Å away) move about 0.05 Å inwards, and its 2 nearest Al (at first 3.07 Å away) move by under 0.05 Å on average. At a charge of 0 the defect has the localised hole. 41% of its orbital is on one P, with 21% in all on three more P, up to 4.5 Å away. The first P's 2 bonds to Al, of 2.37 to 2.42 Å, lengthen by 0.12 Å, its bond to Li, of 2.65 Å, lengthens by 0.23 Å, and its 6 bonds to K, of 3.23 to 3.74 Å, lengthen by between 0.10 and 0.20 Å.", "The following capture's numbers are only for information, and aren't settled, since the carrier is loosely trapped, and in GaN such a one's emission came out 0.8 eV too low. At a charge of 0 the defect can capture an electron from the conduction-band bottom, which frees 2.32 eV. The atoms then move, by 2.5 amu^½ Å in mass-weighted distance, and give 0.60 eV to phonons, so the emission peaks at 1.72 eV. Of that relaxation, 0.15 eV is the correction for the cell's size, mostly for the ions' polarisation beyond it. The motion and its forces are only those within the cell. By the forces that set off that motion, the phonons' mean energy is 38 meV, and so the Huang–Rhys factor is 16. That makes the band 0.36 eV wide at half its height in the cold, and 0.45 eV at 300 K. The two states' parabolas cross 1.2 eV up, which is the classical barrier to capture without light. Any error in HSE06's gap passes into these energies.", "With the Fermi level at the valence-band top, Al on Li's site and a distant vacancy of Al together cost 0.8 eV less, so there this vacancy may turn into such a pair.", "With the Fermi level less than 1.02 eV below the conduction-band bottom its energy is below zero, so it would form until it had pushed the Fermi level back.", "HSE06 often makes so wide a gap too narrow, by a few tenths of an eV or, in the widest, by over 2 eV, so levels may lie further from one edge or both than is given, and one just inside the true gap may be missed. The edges' error also passes into the formation energies of charged states, and of those with a shallow or localised carrier."]}, "run_times": {"this_property": ["Our DFT code, r²SCAN single point (12 atoms, 32 k-points): 4 s on 4 vCPUs (AMD EPYC).", "Our DFT code, HSE06 single point with band energies (12 atoms, 32 k-points, bands at 8 k-points): 2.7 min on 16 vCPUs (Intel Xeon).", "Our DFT code, r²SCAN single point with band energies (12 atoms, 64 k-points, bands at 4 k-points): 10 s on 4 vCPUs (Intel Xeon).", "Our DFT code, r²SCAN DFPT Γ-point phonons, permittivity and Born charges with their ground state (12 atoms, 64 k-points, further k-points of its own for the field's response): 33 s on 4 vCPUs (AMD EPYC).", "pydefect, finite-size charge corrections, 8 runs: 2 to 3 s each on 4 vCPUs (AMD EPYC), summing to 21 s.", "Its runs, timed or not, include those on the perfect crystal, and any on an element, but not those behind its hull of competing phases."]}}